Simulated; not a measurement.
{"formula": "BaWTeO5F2", "space_group": "P2_1/c", "property": "large polarons", "method": {"name": "r²SCAN, by Fröhlich's model and Feynman's solution of it, from the band masses, the Born charges and the vibrations at Γ", "program": "dft", "known_error": "In our tests on six simple semiconductors and halides, the electrons' coupling lay within 20% of the value that follows from measurements in five (listed by Devreese, arXiv:cond-mat/0004497) and was half of it in CuCl (whose measured phonon we took from memory), and holes, edges of d or f bands and compounds of Pb, Bi or Po weren't tested."}, "notes": ["Spin–orbit coupling is left out. Where an edge is made of the levels of W or Te, other than s levels, it can change that carrier's mass severalfold, and the other values change with the mass.", "Masses are in electron masses, at the polar phonons' energy from each band edge, and α is the Fröhlich coupling. The model leaves out short-range forces, which can trap a carrier whatever its α.", "Here k is in the reciprocal vectors of the cell that is given.", "The remaining notes are on the crystal's structure and ground state.", "In a wide-gap oxide of Ti, V, Nb, Ta, Mo or W, the gap in r²SCAN is typically 0 to 15% below the measured edge of absorption, by our tests."], "caution": "Some of these results are doubtful; see the notes after them.", "values": {"electron_frohlich_coupling": 7.45, "electron_polaron_binding_meV": null, "electron_polaron_mass_m_e": null, "hole_frohlich_coupling": 5.83, "hole_polaron_binding_meV": null, "hole_polaron_mass_m_e": null, "mean_longitudinal_polar_phonon_meV": 53}, "structure": {"cell": {"a": 5.488, "b": 9.968, "c": 12.33, "beta": 115.14}, "sites": [["Ba", "4e", 0.0793, 0.044, 0.3378], ["W", "4e", 0.3875, 0.2349, 0.641], ["Te", "4e", 0.4287, 0.6114, 0.5714], ["O", "4e", 0.2657, 0.736, 0.7684], ["O", "4e", 0.2885, 0.0984, 0.15], ["O", "4e", 0.2925, 0.1617, 0.7588], ["O", "4e", 0.2897, 0.5147, 0.408], ["O", "4e", 0.4083, 0.2495, 0.9852], ["F", "4e", 0.0002, 0.6715, 0.9718], ["F", "4e", 0.4163, 0.0309, 0.5999]], "relaxed_in": "r²SCAN", "starting_structure": "a measured one from the Crystallography Open Database"}, "ground_state": {"method": "r²SCAN", "program": "dft", "energy_above_hull_meV_per_atom": 0, "magnetic_order": "none"}, "notes_on_the_results": {"notes": ["ε∞ is 3.61 and ε₀ is 17.0, and 1/ε∞ − 1/ε₀, as a mean over directions, is 0.214. The longitudinal polar modes that screen most lie between 22 and 106 meV. One mean stands for them only roughly.", "Electrons, at the zone-boundary point k = (0.5, 0, 0): the conductivity mass is 3.5, and α uses ⟨√m⟩² = 4.2. Summed over the polar modes, α is 7.45, and with a mean phonon of 51 meV the length √(ħ/2mω) is 4.2 Å. The polaron is bound by 452 meV, and its mass is 200. With the band's anisotropy, the coupling is taken to add to the polaron's mass as α = 8.86 would in a round band. By direction and band, the masses run from about 1.6 to 13 or more, so one mass stands for them only roughly. The polaron's binding and mass count as no value, since so strongly coupled a carrier may well trap itself and hop, which a large polaron's model doesn't describe.", "Holes, at the zone-boundary point k = (0.5, 0, 0): the conductivity mass is 2.2, and α uses ⟨√m⟩² = 2.5. Summed over the polar modes, α is 5.83, and with a mean phonon of 51 meV the length √(ħ/2mω) is 5.4 Å. The polaron is bound by 334 meV, and its mass is 27. With the band's anisotropy, the coupling is taken to add to the polaron's mass as α = 6.76 would in a round band. By direction and band, the masses run from about 1.2 to 6.5 or more, so one mass stands for them only roughly. The polaron's binding and mass count as no value, since so strongly coupled a carrier may well trap itself and hop, which a large polaron's model doesn't describe."]}, "run_times": {"this_property": ["r²SCAN DFPT Γ-point phonons, permittivity and Born charges with their ground state (40 atoms, 16 k-points, further k-points of its own for the field's response): 2.2 min on 16 vCPUs (AMD EPYC).", "r²SCAN single point with band energies, 3 runs (40 atoms, 16 k-points): from 11 s (bands at 10 k-points) to 54 s (bands at 105 k-points) on 16 vCPUs, summing to 82 s.", "Together these used 57 vCPU-minutes."]}}